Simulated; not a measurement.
{"formula": "NiMnO2F2", "space_group": "P2/c", "property": "electronic permittivity and Born charges", "method": {"name": "HSE06 perturbation theory, with the ions held, on the structure from r²SCAN+U (U = 2.4 eV on Ni and 1.7 eV on Mn), in its magnetic order", "program": "dft", "known_error": "In our tests of HSE06 on 15 magnetic insulators, beside four in which it gave no value or didn't finish, the electronic permittivity was typically 6% from the measured one, and no crystal's mean error was much over 10%, except in two compounds of Eu, whose values were 20 and 51% too high."}, "notes": ["The indices and the reflectance, at normal incidence, hold well below the gap and above the vibrations, and the polarisability is by Clausius and Mossotti's relation. A single permittivity is a mean over directions, and the single index and the reflectance follow from the mean electronic permittivity. The principal indices are listed lowest first, and the birefringence is their spread.", "Tensors have x along a and y in the plane of a and b, and a Born tensor is that of the atom at its site's listed position, with a row for each direction of the field.", "The structure's stability wasn't tested in HSE06.", "The remaining notes are on the crystal's structure and ground state.", "In our tests on oxides, the gap in r²SCAN with a U missed measured ones by 0.5 eV on average, and was about as often too wide as too narrow.", "r²SCAN+U can choose the wrong magnetic order, or give one to a crystal that really has none."], "values": {"electronic_permittivity": 4.34, "refractive_index": 2.08, "principal_refractive_indices": [1.928, 1.969, 2.331], "birefringence": 0.403, "reflectance_below_the_gap": 0.124, "electronic_polarisability_Å3_per_formula_unit": 7.63, "electronic_permittivity_tensor": [[3.9, 0, 0.17], [0, 3.72, 0], [0.17, 0, 5.42]], "born_charges_e": [{"site": "Ni", "mean": 2.36, "tensor": [[2.51, 0, 0.17], [0, 2.55, 0], [0.06, 0, 2.02]]}, {"site": "Mn", "mean": 3.85, "tensor": [[2.75, 0, -0.32], [0, 3.03, 0], [-0.18, 0, 5.76]]}, {"site": "O", "mean": -1.75, "tensor": [[-1.41, -0.52, -0.32], [-0.41, -1.12, 0.12], [-0.39, 0.55, -2.72]]}, {"site": "F", "mean": -1.35, "tensor": [[-1.22, -0.64, 0.39], [-0.73, -1.67, 0.13], [0.45, 0.2, -1.17]]}]}, "structure": {"cell": {"a": 4.48, "b": 5.483, "c": 4.939, "beta": 89.86}, "sites": [["Ni", "2e", 0, 0.1668, 0.25], ["Mn", "2f", 0.5, 0.6163, 0.25], ["O", "4g", 0.2779, 0.3928, 0.4291], ["F", "4g", 0.2432, 0.1228, 0.9018]], "relaxed_in": "r²SCAN+U (U = 2.4 eV on Ni and 1.7 eV on Mn)", "starting_structure": "a calculated one, made by putting other elements into a structure from the Materials Project or the Crystallography Open Database and relaxing it with the learned potential PET-OMat"}, "ground_state": {"method": "r²SCAN+U", "program": "dft", "energy_above_hull_meV_per_atom": 42, "magnetic_order": "antiferromagnetic"}, "run_times": {"this_property": ["HSE06 single point (24 atoms, 16 k-points, spin-polarised): 29 s on 16 vCPUs (AMD EPYC).", "HSE06 DFPT permittivity and Born charges with their ground state (24 atoms, 16 k-points, further k-points of its own for the field's response, spin-polarised): 6.8 min on 16 vCPUs (AMD EPYC).", "Together these used 2.0 vCPU-hours."]}}